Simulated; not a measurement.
{"material": "W2NiB2", "space_group": "Immm (71)", "method": "Plane-wave PAW DFT in our DFT code, on a perfect, fully ordered crystal, which may really be disordered, or stable only at another pressure or temperature. The main method, r²SCAN, relaxed it at 0 K within its space group, and searched its primitive cell for a lower electronic or magnetic state. Its Fermi surface is in r²SCAN, PBEsol, LAK (the meta-GGA of Lebeda, Aschebrock and Kümmel), HSE06 and r²SCAN with spin–orbit coupling, all from that structure and any moments, with no further search. Spin–orbit coupling is left out unless it's named. The interpolated bands were cut into sheets at a row of energies, for a thermal mean at 295 K, and Chambers's formula was summed over the electrons' semiclassical orbits on them, without magnetic breakdown. Except in any section on phonons, the scattering isn't calculated. Every state is assumed to have either the same mean free path λ or the same relaxation time, whose size then cancels from the weak-field Hall coefficient. In r²SCAN, PBEsol, LAK and HSE06 the sheets are the program's coarser ones, since the run with the usual ones failed. The Hall tensors for assumed scattering in r²SCAN, PBEsol, LAK and HSE06, at 295 K, and any bands' parts of them, come instead from further runs, in which our own code summed the weak-field limit of Chambers's formula over the sheets' triangles, with no orbits. Those sheets were cut at the usual accuracy, though in PBEsol and LAK without the program's optional refinement.", "definitions": "The Hall tensor R is that of E = (R B) × J, and is negative for electrons. Its mean is a third of its trace. The Hall density is 1/|eR|, from that mean, and counts the carriers only for a single round pocket. ρλ is the resistivity times an equal path, and its mean is that of the mean conductivity. The Hall mobility is the size of the mean R over the mean resistivity, so in an anisotropic metal it mixes directions. It's left out where the anisotropy is extreme, or puts it above the mobility for every choice of axes. The ballistic conductance is per area of the named plane. x lies along a, y in the plane of a and b, and z at right angles to both.", "tests": "Our tests, as shares of a Hall tensor's largest component (or of 0.5e-10 m³/C, if that is more), for assumed scattering: in the main method, finer meshes and sheets moved about 4,000 metals' tensors at 0 K by a median 0.3%, about one in 100 by over 10%, and the worst by 56%. Our own sum over the triangles stands in for the orbits where the usual sheets failed, where ρλ differs over tenfold between directions, or where the tensors at 0 and 295 K lie very far apart. In PBEsol, VASP with BoltzTraP2 repeated 131 cells of up to 8 atoms within a median 2.5% for equal paths and 5% for equal times, though a tenth were over about 20% off, and the worst 73%. The finer settings moved the mean transverse magnetoresistance at 100 T nm by a median 0.3% of itself and up to 20%, where it's over 0.001%. HSE06's k-mesh is twice as coarse as the others', and neither it nor the phonons' meshes were tested.", "lab_check": "Our Hall coefficients missed their lab check, which was fixed beforehand for equal paths. In 15 nonmagnetic compounds at room temperature, two of them silicides and none an aluminide, the main method's differed from the measured ones by a median 59%, with one sign wrong, and 5 of 14 elements' signs were wrong too. For equal times the compounds' differed by 57%, with no sign wrong. With the phonons' own scattering they differed by 39%, with no sign wrong, in the 14 that gave a value. Most of the measurements are of films or were read off figures, and three doubtful ones were left out. Other studies of three of our worst misses, which we looked for only afterwards, differ from those used by up to tenfold and lie nearer to ours, so these figures may overstate our errors up to twofold.", "doubts": ["Some of these results are doubtful; see the notes after them."], "with_the_phonons'_scattering": {"method": "The linearised Boltzmann equation was solved at 295 K, at each functional's own 0 K lattice and without spin–orbit coupling, with harmonic phonons and their couplings from density-functional perturbation theory. It leaves out thermal expansion, anharmonicity, defects and all other scattering. The mean free path is ρλ over the resistivity, averaged over three axes.", "by_method": {"r²SCAN": {"Hall_coefficient_1e-10_m3_C": {"field along a": 15.8, "field along b": -3.3, "field along c": 8.59, "mean": 7.02}, "resistivity_uohm_cm": {"along a": 23.2, "along b": 22.5, "along c": 25.5, "mean": 23.7}, "mean_free_path_nm": 7.39, "Hall_mobility_cm2_V_s": 30.0, "cell_lengths_A": [3.19, 4.543, 7.061]}}, "the_resistivity's_lab_check": "This method missed its lab check. At room temperature the main method differed from the measured phonon-limited resistivities of 10 compounds by a factor of 1.6 on average (7 too low). Studies of one compound can differ by 70%. It differed from 16 less certain values, most of which include defects' resistance, by a factor of 1.9 on average (15 too low)."}, "Hall_coefficient_at_295_K_for_assumed_scattering_1e-10_m3_C": {"r²SCAN": {"equal_mean_free_paths": {"field along a": 6.98, "field along b": -4.89, "field along c": 4.05, "mean": 2.04}, "equal_relaxation_times": {"field along a": 9.46, "field along b": -4.79, "field along c": 5.25, "mean": 3.31}}, "PBEsol": {"equal_mean_free_paths": {"field along a": 6.83, "field along b": -4.87, "field along c": 4.04, "mean": 2.0}, "equal_relaxation_times": {"field along a": 9.38, "field along b": -5.05, "field along c": 4.9, "mean": 3.08}}, "LAK": {"equal_mean_free_paths": {"field along a": 6.82, "field along b": -5.04, "field along c": 4.67, "mean": 2.15}, "equal_relaxation_times": {"field along a": 8.69, "field along b": -5.15, "field along c": 5.87, "mean": 3.13}}, "HSE06": {"equal_mean_free_paths": {"field along a": 6.6, "field along b": -6.54, "field along c": 2.39, "mean": 0.817}, "equal_relaxation_times": {"field along a": 10.1, "field along b": -5.55, "field along c": 5.24, "mean": 3.25}}, "r²SCAN with spin–orbit coupling": {"equal_mean_free_paths": {"field along a": -10.4, "field along b": -4.28, "field along c": 6.12, "mean": -2.85}, "equal_relaxation_times": {"field along a": -12.7, "field along b": -10.4, "field along c": 9.69, "mean": -4.46}}}, "its_mean_for_equal_paths": {"sign": "The methods disagree on its sign.", "range_across_methods_1e-10_m3_C": 5.0, "as_percent_of_their_mean_size": 250.0}, "from_that_mean": {"r²SCAN": {"sign": "as of holes", "Hall_density_1e22_per_cm3": 3.05, "Hall_density_per_atom": 0.312, "Hall_mobility_for_each_nm_of_path_cm2_V_s": 1.17}, "PBEsol": {"sign": "as of holes", "Hall_density_1e22_per_cm3": 3.12, "Hall_density_per_atom": 0.32, "Hall_mobility_for_each_nm_of_path_cm2_V_s": 1.16}, "LAK": {"sign": "as of holes", "Hall_density_1e22_per_cm3": 2.9, "Hall_density_per_atom": 0.297, "Hall_mobility_for_each_nm_of_path_cm2_V_s": 1.2}, "HSE06": {"sign": "as of holes", "Hall_density_1e22_per_cm3": 7.64, "Hall_density_per_atom": 0.782, "Hall_mobility_for_each_nm_of_path_cm2_V_s": 0.423}}, "by_band_in_r²SCAN_for_equal_paths": {"about": "The bands near the Fermi level, upwards in energy, but for those with next to no part. Two that a screw axis sticks together on a face of the zone count as one.", "bands": [{"percent_of_the_conductivity": 51.7, "part_of_the_mean_Hall_coefficient_1e-10_m3_C": 9.01}, {"percent_of_the_conductivity": 48.2, "part_of_the_mean_Hall_coefficient_1e-10_m3_C": -6.92}, {"percent_of_the_conductivity": 0.0, "part_of_the_mean_Hall_coefficient_1e-10_m3_C": -0.05}]}, "magnetoresistance": {"about": "The rise of the resistivity in a field, in % and to no finer than 0.001, for equal paths. It depends only on the field times the path. A mean is over fields and currents along x, y and z. These values have no lab check.", "transverse_mean": {"r²SCAN": {"100 T nm": 3.3, "1000 T nm": 79.0}, "PBEsol": {"100 T nm": 3.1, "1000 T nm": 75.0}, "LAK": {"100 T nm": 3.3, "1000 T nm": 80.0}, "HSE06": {"100 T nm": 3.8, "1000 T nm": 87.0}, "r²SCAN with spin–orbit coupling": {"100 T nm": 2.6, "1000 T nm": 100.0}}, "longitudinal_mean": {"r²SCAN": {"100 T nm": 1.5, "1000 T nm": 28.0}, "PBEsol": {"100 T nm": 1.4, "1000 T nm": 26.0}, "LAK": {"100 T nm": 1.5, "1000 T nm": 30.0}, "HSE06": {"100 T nm": 1.8, "1000 T nm": 30.0}, "r²SCAN with spin–orbit coupling": {"100 T nm": 0.9, "1000 T nm": 21.0}}, "in_r²SCAN_at_100_T_nm": {"field along x": {"current along x": 1.6, "current along y": 4.1, "current along z": 4.4}, "field along y": {"current along x": 2.0, "current along y": 1.3, "current along z": 2.0}, "field along z": {"current along x": 3.8, "current along y": 3.3, "current along z": 1.7}}}, "Fermi_surface": {"r²SCAN": {"rho_lambda_1e-16_ohm_m2": {"along a": 17.1, "along b": 17.6, "along c": 17.9, "mean": 17.6}, "mean_speed_1e5_m_s": 4.37, "ballistic_conductance_1e15_S_m2": {"(001)": 0.428, "(100)": 0.431, "(010)": 0.424, "(110)": 0.436, "(101)": 0.43, "(011)": 0.424, "(111)": 0.432}}, "PBEsol": {"rho_lambda_1e-16_ohm_m2": {"along a": 17.4, "along b": 16.7, "along c": 17.7, "mean": 17.3}, "mean_speed_1e5_m_s": 4.15, "ballistic_conductance_1e15_S_m2": {"(001)": 0.431, "(100)": 0.427, "(010)": 0.439, "(110)": 0.443, "(101)": 0.428, "(011)": 0.438, "(111)": 0.438}}, "LAK": {"rho_lambda_1e-16_ohm_m2": {"along a": 17.9, "along b": 17.8, "along c": 18.3, "mean": 18.0}, "mean_speed_1e5_m_s": 4.43, "ballistic_conductance_1e15_S_m2": {"(001)": 0.42, "(100)": 0.415, "(010)": 0.416, "(110)": 0.423, "(101)": 0.416, "(011)": 0.415, "(111)": 0.42}}, "HSE06": {"rho_lambda_1e-16_ohm_m2": {"along a": 17.8, "along b": 20.7, "along c": 19.8, "mean": 19.3}, "mean_speed_1e5_m_s": 5.22, "ballistic_conductance_1e15_S_m2": {"(001)": 0.39, "(100)": 0.411, "(010)": 0.37, "(110)": 0.401, "(101)": 0.404, "(011)": 0.374, "(111)": 0.396}}, "r²SCAN with spin–orbit coupling": {"rho_lambda_1e-16_ohm_m2": {"along a": 27.2, "along b": 28.3, "along c": 35.2, "mean": 29.8}, "mean_speed_1e5_m_s": 3.41, "ballistic_conductance_1e15_S_m2": {"(001)": 0.229, "(100)": 0.262, "(010)": 0.255, "(110)": 0.27, "(101)": 0.257, "(011)": 0.25, "(111)": 0.264}}}, "at_0_K": {"Hall_coefficient_1e-10_m3_C": {"r²SCAN": {"equal_mean_free_paths": {"field along a": 9.64, "field along b": -5.41, "field along c": 4.48, "mean": 2.9}, "equal_relaxation_times": {"field along a": 12.8, "field along b": -4.5, "field along c": 5.38, "mean": 4.55}}}, "largest_change_of_a_component_with_finer_meshes_and_sheets_in_r²SCAN": {"equal_mean_free_paths": {"1e-10_m3_C": 0.016, "percent_of_the_largest_component": 0.2}, "equal_relaxation_times": {"1e-10_m3_C": 0.02, "percent_of_the_largest_component": 0.2}}}, "copper_calculated_likewise": {"Hall_coefficient_at_295_K_1e-10_m3_C": {"with_the_phonons'_scattering": {"r²SCAN": -0.399, "PBEsol": -0.389, "RPBE": -0.477}, "equal_mean_free_paths": {"r²SCAN": -0.357, "PBEsol": -0.358, "LAK": -0.35, "HSE06": -0.375}, "equal_relaxation_times": {"r²SCAN": -0.452, "PBEsol": -0.453, "LAK": -0.444, "HSE06": -0.472}}, "transverse_magnetoresistance_at_100_T_nm_percent": {"r²SCAN": 0.027, "PBEsol": 0.027, "LAK": 0.027, "HSE06": 0.028}}, "structure_in_r²SCAN": {"conventional_cell": {"lengths_A": [3.1897, 4.5427, 7.0609], "angles_deg": [90.0, 90.0, 90.0]}, "primitive_vectors_A": [[-1.5948, 2.2713, 3.5304], [1.5948, -2.2713, 3.5304], [1.5948, 2.2713, -3.5304]], "fractional_sites": [["W", 0.2993, 0.2993, 0.0], ["W", 0.7007, 0.7007, 0.0], ["Ni", 0.0, 0.5, 0.5], ["B", 0.296, 0.0, 0.296], ["B", 0.704, 0.0, 0.704]]}, "notes_on_the_results": {"doubts": ["In r²SCAN its bands' parts of the mean Hall coefficient for equal paths nearly cancel, so unequal scattering could change even its sign."]}, "run_times": ["r²SCAN relaxation of the crystal, with a search for lower electronic states, in our DFT code (5 atoms): 769 s on 32 vCPUs (Intel Xeon).", "r²SCAN Fermi sheets at 295 K, with their orbits in a magnetic field, in our DFT code, in which at least one calculation stopped for want of memory: 119 s on 16 vCPUs (AMD EPYC 9755).", "r²SCAN Fermi sheets at 295 K, with their orbits in a magnetic field, in our DFT code (5 atoms): 92 s on 16 vCPUs (Intel Xeon).", "r²SCAN Fermi sheets at 0 K, with their orbits in a magnetic field, in our DFT code, 2 runs (5 atoms): 32 to 148 s each on 16 vCPUs (AMD EPYC, AMD EPYC 9755).", "PBEsol Fermi sheets at 295 K, with their orbits in a magnetic field, in our DFT code, in which at least one calculation stopped for want of memory: 51 s on 16 vCPUs (AMD EPYC).", "PBEsol Fermi sheets at 295 K, with their orbits in a magnetic field, in our DFT code (5 atoms): 30 s on 16 vCPUs (AMD EPYC).", "LAK Fermi sheets at 295 K, with their orbits in a magnetic field, in our DFT code, in which at least one calculation stopped for want of memory: 73 s on 16 vCPUs (AMD EPYC).", "LAK Fermi sheets at 295 K, with their orbits in a magnetic field, in our DFT code (5 atoms): 52 s on 16 vCPUs (Intel Xeon).", "HSE06 Fermi sheets at 295 K, with their orbits in a magnetic field, in our DFT code, in which at least one calculation stopped for want of memory: 112 s on 16 vCPUs (AMD EPYC).", "HSE06 Fermi sheets at 295 K, with their orbits in a magnetic field, in our DFT code (5 atoms): 41 s on 16 vCPUs (AMD EPYC).", "r²SCAN with spin–orbit coupling Fermi sheets at 295 K, with their orbits in a magnetic field, in our DFT code (5 atoms): 295 s on 16 vCPUs (AMD EPYC).", "r²SCAN phonons and their Hall coefficient, in our DFT code (5 atoms): 11,112 s on 32 vCPUs (Intel Xeon).", "r²SCAN Fermi sheets at 295 K, for the sum over their triangles, in our DFT code (5 atoms): 212 s on 16 vCPUs (AMD EPYC).", "PBEsol Fermi sheets at 295 K, for the sum over their triangles, in our DFT code (5 atoms): 31 s on 16 vCPUs (AMD EPYC).", "LAK Fermi sheets at 295 K, for the sum over their triangles, in our DFT code (5 atoms): 55 s on 16 vCPUs (AMD EPYC).", "HSE06 Fermi sheets at 295 K, for the sum over their triangles, in our DFT code, 2 runs (5 atoms): 64 to 642 s each on 16 vCPUs (AMD EPYC, Intel Xeon)."]}